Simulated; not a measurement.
{"formula": "V4O7", "space_group": "P-1", "property": "the band gap in LAK, TASK, mTASK or HLE17, semilocal stand-ins for a hybrid", "method": {"name": "a meta-GGA made for gaps, starting from the crystal as relaxed in r²SCAN+U (U = 1 eV on V)", "program": "VASP 6.6.1", "settings": {"functional": "TASK"}, "run_in": "TASK", "in_general": "Each meta-GGA is self-consistent on the ground state's structure and magnetic order, without spin–orbit coupling. In our tests against measured gaps, mean errors for s–p semiconductors and wide-gap insulators were: TASK +0.1 and −0.5 eV, mTASK +0.4 and +0.5, LAK −0.2 and −2.4, HLE17 −0.3 and −1.7, and r²SCAN −0.6 and −2.5. All were low for oxides with empty d shells, and TASK averaged −0.7 in oxides and fluorides. VASP gives the levels, and our own scripts find the band edges. Any check in GPAW calls Libxc through a wrapper of our own for LAK and HLE17, and makes some of its PAW files afresh."}, "caution": "Some of these results are doubtful; see the notes after them.", "values": {"band_gap_in_TASK_in_eV": 0, "excess_of_the_least_direct_gap_over_the_band_gap_in_TASK_in_eV": null}, "structure": {"cell": {"a": 5.553, "b": 6.854, "c": 6.966, "alpha": 63.31, "beta": 71.54, "gamma": 76.48}, "sites": [["V", "2i", 0.193, 0.0972, 0.2565], ["V", "2i", 0.1868, 0.102, 0.7542], ["V", "2i", 0.2754, 0.6319, 0.5925], ["V", "2i", 0.2776, 0.6259, 0.0893], ["O", "2i", 0.03, 0.1689, 0.0155], ["O", "2i", 0.0852, 0.4001, 0.2513], ["O", "2i", 0.1656, 0.7726, 0.302], ["O", "2i", 0.2008, 0.944, 0.5727], ["O", "2i", 0.3576, 0.3294, 0.5929], ["O", "2i", 0.4041, 0.525, 0.8496], ["O", "2i", 0.4528, 0.8902, 0.8708]], "relaxed_in": "r²SCAN+U (U = 1 eV on V)", "starting_structure": "a measured one from the Crystallography Open Database"}, "notes_on_the_results": {"notes": ["Band gap in TASK, by VASP, on the structure and in the magnetic order that r²SCAN+U gave: none, as the valence and conduction bands overlap, by at least 0.13 eV. It is a half-metal, with a gap of 4.46 eV in the minority spin. It keeps the ground state's symmetry and order of moments, so a gapped state with the orbitals or the charges ordered otherwise would be missed. It has no U, but was started by a run in r²SCAN with one, in the ground state's filling of the d orbitals, and ended with markedly different occupations.", "Band gap in r²SCAN+U itself, by our DFT code in the ground state: 0.28 eV, indirect, from the zone-boundary point k = (0, 0, 0.5) to the zone-boundary point k = (0.5, 0, 0). Here k is in the reciprocal axes of the conventional cell.", "Moments within atomic spheres in TASK: V 1.03 to 1.48 μB (r²SCAN+U has 0.89 to 1.43), O 0.14 μB (r²SCAN+U has 0.05)."], "on_the_method": {"caveats": ["The run that gave this gap has no U, but was started by a run in r²SCAN with one, in the ground state's filling of the d orbitals, and ended with markedly different occupations."]}}, "run_times": {"this_calculation": ["VASP, TASK ground state and band-edge search, including its r²SCAN+U start (22 atoms, 96 k-points, spin-polarised): 4.2 h on 16 vCPUs (AMD EPYC)."]}}